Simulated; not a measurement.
{"material": "amorphous SiO₂/largely crystalline HfO₂ with an oxide layer of 75% Ta and 25% Cs", "family": "dipole layers between amorphous silica and largely crystalline hafnia", "design": {"dopant": "Ta", "codopant": "Cs", "share": 25}, "added_cations_1e14_per_cm2": {"Cs": 1.81, "Ta": 5.44}, "method": "Learned potentials made this structure. NEP89 quenched the two films, and PET-MAD relaxed them, and then, with every mass set to 25 u, melted the middle of the stack at 5000 K, held it at 3200 K for 4.5 ps, cooled it to 1400 K in 9 ps and then to 100 K, and relaxed it. r²SCAN at 500 eV (PAW, Γ point, dipole correction) then relaxed it for up to 12 steps, towards 0.12 eV/Å. Atoms tagged 0 stayed where the potentials put them, and those tagged 2 moved as one body. The undoped stacks' and crystalline oxides' values were calculated beforehand in the DFT code, with the same PAW files. A threshold shift is the vacuum step of a blank, which is the same stack with a layer of HfO₂, less this stack's.", "check_against_measurements": "This method missed its check: for six elements, differences between mean shifts were 0.32 V off, where 0.25 was allowed and predicting no change gives 0.44. That supports a large change's direction, and not its size. The other quantities are unchecked. No measured shift was compared for Cs.", "limits": "There is no silicon channel, gate metal or fixed charge, and the layer was put at the interface by hand. The potentials have no explicit long-range electrostatics. PET-MAD's energies favour large dipoles more than r²SCAN's do, so it probably exaggerates differences between layers. The slab's free faces can set its gap. The melt's height is fixed by an assumed volume for each oxide, which the added thickness mostly repeats.", "note": "This is one small glass. Its step scatters from glass to glass by 0.6 to 1.2 V, depending on the layer, so only the mean of many is a prediction. A state's shares are as the DFT code divides it among the atoms, and another division would give other shares.", "zero_of_the_shifts": "The blank only adds HfO₂ to HfO₂, which should shift nothing, yet its vacuum step lies 0.26 ± 0.05 V from that of the stack with no layer, for an unknown cause. So the zero of these shifts is unsure by about that much, and those from the blank were mostly more negative than the measured ones.", "threshold_shift_of_all_cells_V": {"mean": -0.837, "standard_error": 0.093, "cells": 128, "mean_from_the_stack_with_no_layer": -0.572}, "r2SCAN": {"vacuum_step_hafnia_less_silica_eV": -2.295, "slab_gap_eV": 2.122, "highest_filled_state_shares": {"Si": 0.05, "O": 0.92, "Hf": 0.0, "Ta": 0.0, "Cs": 0.03}, "lowest_empty_state_shares": {"Si": 0.0, "O": 0.37, "Hf": 0.43, "Ta": 0.2, "Cs": 0.0}, "threshold_shift_V": 0.382, "largest_force_left_eV_per_angstrom": 0.057, "dopants": {"Cs": {"effective_coordination_number": 6.9, "oxygen_bond_angstrom": 3.144, "share_of_its_oxygens_on_Si": 0.71, "share_of_its_oxygens_on_Hf": 0.29}, "Ta": {"effective_coordination_number": 4.84, "oxygen_bond_angstrom": 1.919, "share_of_its_oxygens_on_Si": 0.41, "share_of_its_oxygens_on_Hf": 0.48}}, "Si_O_Si_bridges": 40, "oxygens_on_one_Si": 16, "O_O_bonds": 0}, "structure_from_the_learned_potentials": {"cell_angstrom": [10.5, 10.5, 30.0], "elements": "Si Si O O O O Si Si O Si Si Si O O Si O O O O O Si Si Si O Si Si O O Si Si O Si O O O O O Si Si O O O O O O O O O O O Si O Si O O O Si O O O Si O O O O O O O O Si Si O O O O O O O O Hf Hf O Hf Hf O O Hf O O Hf Hf O O O Hf O O O O O O O Hf O O Hf Hf Hf Hf O O Hf Hf O O O Hf Hf O O O O O O Hf O O Hf Hf O O O O Hf O O Hf O O O Hf O Hf O O Ta Ta Cs O O Ta O O Ta Ta O O Ta O O Cs O O O O O O O", "tags": "010100010111011111010101011000001110111100011011101101011010000110011010122222112222222112211212121211111112222112212221112122121212211111221111111111111111111111111111", "positions_angstrom": [[0.085, 1.847, 6.264], [1.301, 8.42, 9.35], [5.733, 1.923, 8.926], [5.089, 5.819, 11.416], [9.48, 2.924, 5.632], [9.494, 8.159, 6.204], [8.336, 3.964, 6.259], [1.818, 0.313, 11.35], [6.788, 7.422, 5.974], [4.975, 4.664, 12.554], [6.852, 0.873, 9.615], [3.225, 2.89, 11.076], [6.843, 3.628, 5.685], [3.74, 4.941, 13.531], [0.004, 5.554, 18.203], [6.888, 7.478, 10.423], [9.166, 6.861, 12.111], [1.999, 10.293, 12.88], [8.656, 5.58, 6.155], [9.94, 7.846, 14.445], [0.212, 9.227, 6.555], [0.333, 2.914, 11.378], [4.4, 2.756, 8.531], [1.819, 3.558, 11.533], [8.275, 7.118, 6.635], [7.616, 8.459, 9.348], [10.07, 9.173, 17.656], [4.267, 8.167, 5.192], [3.259, 9.254, 5.942], [3.869, 7.798, 8.311], [1.657, 8.867, 5.831], [5.261, 3.991, 5.946], [4.752, 7.102, 14.634], [6.895, 9.825, 8.834], [2.566, 7.211, 16.283], [4.216, 2.88, 5.321], [3.093, 1.285, 11.089], [6.455, 9.643, 16.167], [5.807, 8.013, 13.847], [3.5, 3.478, 9.622], [1.594, 2.156, 5.714], [10.28, 0.24, 6.068], [2.362, 7.375, 8.739], [4.537, 7.932, 9.772], [5.272, 8.266, 12.344], [8.092, 7.309, 8.256], [8.326, 1.549, 9.252], [4.54, 3.228, 11.935], [6.345, 4.42, 13.367], [3.715, 9.208, 7.513], [8.856, 6.91, 13.702], [8.868, 8.956, 10.241], [5.203, 6.975, 5.871], [8.962, 5.416, 14.357], [8.313, 3.641, 7.84], [7.303, 7.373, 13.851], [9.77, 8.089, 11.24], [0.012, 2.103, 7.865], [0.5, 1.293, 11.26], [4.516, 6.73, 7.311], [3.172, 1.799, 5.992], [5.078, 5.465, 5.246], [3.427, 1.845, 7.602], [0.429, 7.463, 10.316], [9.981, 3.424, 10.091], [3.462, 0.288, 5.435], [4.916, 3.97, 7.558], [5.94, 9.458, 14.628], [6.588, 0.664, 11.138], [9.313, 2.744, 8.733], [5.409, 7.357, 10.997], [0.502, 9.185, 8.173], [10.308, 9.196, 12.286], [4.259, 4.263, 22.995], [1.782, 2.507, 24.753], [4.591, 6.012, 24.807], [9.841, 2.505, 24.807], [1.782, 6.01, 24.753], [8.878, 3.221, 15.508], [1.36, 8.509, 17.232], [3.148, 9.509, 23.28], [7.031, 9.511, 24.751], [5.736, 7.758, 24.381], [0.485, 4.255, 24.382], [4.259, 0.76, 22.996], [1.731, 7.76, 22.794], [0.484, 7.756, 24.381], [8.236, 8.029, 19.173], [0.516, 4.414, 17.142], [0.487, 0.756, 24.382], [8.399, 9.508, 23.28], [5.209, 4.208, 19.19], [8.111, 0.882, 19.156], [9.511, 0.757, 22.995], [6.896, 2.051, 17.57], [6.981, 7.756, 22.794], [8.14, 2.571, 21.184], [1.782, 9.508, 24.753], [5.48, 6.008, 21.033], [7.033, 6.011, 24.754], [9.053, 5.929, 17.626], [3.346, 0.48, 20.072], [4.096, 2.525, 19.497], [5.613, 2.424, 20.96], [7.756, 3.514, 18.799], [4.137, 5.964, 19.562], [1.549, 4.285, 20.752], [3.148, 6.012, 23.28], [5.734, 0.758, 24.382], [4.59, 9.509, 24.806], [7.029, 2.508, 24.752], [1.402, 0.846, 20.653], [9.447, 9.738, 19.376], [9.842, 6.006, 24.805], [1.731, 4.259, 22.797], [2.644, 4.284, 18.953], [8.398, 2.506, 23.281], [8.398, 6.007, 23.279], [4.588, 2.512, 24.808], [8.011, 5.906, 21.074], [2.841, 2.702, 21.086], [3.443, 4.711, 16.158], [9.509, 4.254, 22.996], [0.467, 9.648, 20.65], [3.148, 2.511, 23.28], [6.981, 0.758, 22.795], [0.938, 6.808, 18.418], [5.733, 4.26, 24.383], [7.21, 4.379, 15.122], [6.978, 4.26, 22.797], [1.352, 2.783, 15.406], [1.731, 0.761, 22.795], [9.509, 7.758, 22.992], [6.921, 7.629, 20.677], [8.077, 9.571, 21.16], [2.827, 5.819, 21.089], [6.7, 0.682, 20.686], [1.184, 5.328, 14.579], [4.26, 7.761, 22.993], [9.841, 9.506, 24.806], [9.421, 2.644, 19.654], [5.223, 9.46, 17.208], [6.718, 4.256, 20.676], [5.644, 9.454, 20.295], [10.189, 3.271, 12.868], [1.026, 8.858, 13.785], [2.999, 6.227, 14.759], [4.074, 1.354, 14.341], [1.272, 9.56, 15.458], [6.706, 5.823, 16.336], [4.192, 9.644, 18.818], [2.233, 7.497, 13.482], [0.349, 2.6, 21.105], [2.279, 3.57, 16.918], [7.495, 6.975, 17.575], [7.213, 0.536, 16.332], [10.362, 4.607, 19.571], [10.456, 3.925, 14.635], [3.233, 2.146, 17.634], [2.542, 9.864, 17.963], [8.288, 0.756, 13.164], [7.519, 8.464, 16.463], [6.065, 6.848, 18.802], [6.118, 3.073, 16.146], [1.889, 9.624, 10.274], [3.709, 7.903, 19.219], [5.519, 1.165, 18.735], [0.147, 1.165, 19.043]]}, "structure_after_r2SCAN": {"cell_angstrom": [10.5, 10.5, 30.0], "elements": "Si Si O O O O Si Si O Si Si Si O O Si O O O O O Si Si Si O Si Si O O Si Si O Si O O O O O Si Si O O O O O O O O O O O Si O Si O O O Si O O O Si O O O O O O O O Si Si O O O O O O O O Hf Hf O Hf Hf O O Hf O O Hf Hf O O O Hf O O O O O O O Hf O O Hf Hf Hf Hf O O Hf Hf O O O Hf Hf O O O O O O Hf O O Hf Hf O O O O Hf O O Hf O O O Hf O Hf O O Ta Ta Cs O O Ta O O Ta Ta O O Ta O O Cs O O O O O O O", "tags": "010100010111011111010101011000001110111100011011101101011010000110011010122222112222222112211212121211111112222112212221112122121212211111221111111111111111111111111111", "positions_angstrom": [[0.085, 1.847, 6.264], [1.305, 8.432, 9.356], [5.733, 1.923, 8.926], [5.112, 5.892, 11.48], [9.48, 2.924, 5.632], [9.494, 8.159, 6.204], [8.336, 3.964, 6.259], [1.815, 0.33, 11.366], [6.788, 7.422, 5.974], [4.882, 4.762, 12.618], [6.85, 0.866, 9.585], [3.216, 2.914, 11.099], [6.843, 3.628, 5.685], [3.603, 5.096, 13.528], [-0.102, 5.81, 18.365], [6.868, 7.571, 10.441], [9.052, 6.972, 12.116], [1.953, 10.319, 12.908], [8.656, 5.58, 6.155], [9.806, 7.936, 14.471], [0.212, 9.227, 6.555], [0.315, 2.922, 11.38], [4.4, 2.756, 8.531], [1.796, 3.567, 11.541], [8.275, 7.118, 6.635], [7.609, 8.488, 9.317], [9.984, 9.414, 17.852], [4.267, 8.167, 5.192], [3.259, 9.254, 5.942], [3.869, 7.798, 8.311], [1.657, 8.867, 5.831], [5.261, 3.991, 5.946], [4.624, 7.207, 14.708], [6.9, 9.843, 8.768], [2.371, 7.386, 16.285], [4.216, 2.88, 5.321], [3.097, 1.307, 11.151], [6.316, 9.818, 16.252], [5.691, 8.107, 13.912], [3.514, 3.471, 9.642], [1.594, 2.156, 5.714], [10.28, 0.24, 6.068], [2.362, 7.375, 8.739], [4.513, 7.951, 9.786], [5.215, 8.338, 12.384], [8.092, 7.309, 8.256], [8.33, 1.551, 9.258], [4.48, 3.312, 12.011], [6.193, 4.504, 13.525], [3.715, 9.208, 7.513], [8.734, 7.009, 13.702], [8.87, 8.999, 10.188], [5.203, 6.975, 5.871], [8.838, 5.496, 14.322], [8.313, 3.641, 7.84], [7.184, 7.452, 13.927], [9.733, 8.153, 11.229], [0.012, 2.103, 7.865], [0.493, 1.306, 11.269], [4.516, 6.73, 7.311], [3.172, 1.799, 5.992], [5.078, 5.465, 5.246], [3.427, 1.845, 7.602], [0.428, 7.509, 10.363], [9.967, 3.432, 10.1], [3.462, 0.288, 5.435], [4.916, 3.97, 7.558], [5.807, 9.551, 14.72], [6.574, 0.618, 11.099], [9.313, 2.744, 8.733], [5.395, 7.434, 11.026], [0.502, 9.185, 8.173], [10.229, 9.27, 12.295], [4.019, 4.542, 23.165], [1.542, 2.786, 24.922], [4.351, 6.291, 24.976], [9.601, 2.784, 24.977], [1.543, 6.289, 24.923], [8.747, 3.384, 15.595], [1.226, 8.734, 17.266], [2.908, 9.788, 23.449], [6.791, 9.79, 24.921], [5.496, 8.037, 24.551], [0.245, 4.534, 24.552], [4.019, 1.039, 23.166], [1.491, 8.039, 22.964], [0.244, 8.035, 24.551], [8.058, 8.318, 19.337], [0.365, 4.63, 17.34], [0.247, 1.034, 24.552], [8.159, 9.787, 23.449], [4.998, 4.499, 19.387], [7.956, 1.14, 19.302], [9.271, 1.036, 23.164], [6.756, 2.248, 17.694], [6.742, 8.035, 22.964], [7.937, 2.841, 21.346], [1.542, 9.786, 24.922], [5.269, 6.318, 21.203], [6.793, 6.29, 24.924], [8.956, 6.241, 17.811], [3.122, 0.733, 20.159], [3.898, 2.794, 19.645], [5.417, 2.682, 21.093], [7.557, 3.763, 18.958], [3.937, 6.253, 19.741], [1.369, 4.545, 20.912], [2.908, 6.291, 23.45], [5.494, 1.037, 24.552], [4.35, 9.787, 24.976], [6.789, 2.786, 24.921], [1.21, 1.137, 20.817], [9.298, 9.991, 19.534], [9.602, 6.285, 24.974], [1.491, 4.538, 22.966], [2.454, 4.481, 19.123], [8.158, 2.784, 23.45], [8.159, 6.286, 23.449], [4.348, 2.791, 24.978], [7.8, 6.181, 21.247], [2.642, 2.945, 21.259], [3.239, 4.849, 16.211], [9.269, 4.533, 23.166], [0.288, 9.935, 20.832], [2.909, 2.79, 23.449], [6.741, 1.037, 22.965], [0.882, 7.04, 18.534], [5.494, 4.539, 24.553], [7.093, 4.565, 15.249], [6.739, 4.539, 22.966], [1.14, 2.914, 15.548], [1.491, 1.04, 22.964], [9.27, 8.036, 23.162], [6.724, 7.917, 20.824], [7.883, 9.854, 21.33], [2.616, 6.092, 21.257], [6.524, 0.954, 20.833], [1.04, 5.398, 14.615], [4.02, 8.039, 23.163], [9.601, 9.785, 24.976], [9.237, 2.93, 19.823], [5.114, 9.655, 17.337], [6.512, 4.539, 20.824], [5.464, 9.74, 20.448], [10.142, 3.276, 12.871], [0.896, 8.951, 13.821], [2.859, 6.34, 14.807], [3.883, 1.488, 14.452], [1.06, 9.725, 15.487], [6.658, 6.044, 16.461], [4.039, 9.928, 18.914], [2.078, 7.568, 13.515], [0.138, 2.878, 21.286], [2.067, 3.743, 17.028], [7.361, 7.215, 17.728], [6.992, 0.759, 16.398], [10.188, 4.901, 19.752], [10.305, 4.017, 14.615], [3.073, 2.379, 17.782], [2.451, 10.083, 17.947], [8.126, 0.825, 13.154], [7.426, 8.695, 16.595], [5.929, 7.064, 18.956], [5.974, 3.326, 16.326], [1.891, 9.647, 10.284], [3.573, 8.196, 19.377], [5.349, 1.416, 18.864], [-0.012, 1.465, 19.206]]}, "run_times": ["melt and quench of 2 cells with the learned potential PET-MAD, 64 runs (168 atoms): 2,110 to 6,771 s each on 4 vCPUs (AMD EPYC, Intel Xeon).", "r²SCAN relaxation, 128 runs (168 atoms): 144 to 1,174 s each on 16 vCPUs (AMD EPYC, Intel Xeon).", "HSE06 single point, 4 runs (168 atoms): 467 to 1,101 s each on 16 vCPUs (AMD EPYC)."]}